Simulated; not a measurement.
{"formula": "BaMoO3", "space_group": "C222_1", "property": "Bader charges", "method": {"name": "r²SCAN+U (U = 2.7 eV on Mo), with Bader's analysis of the density", "program": "our DFT code", "known_error": "In our tests on over 100 crystals, our DFT code's and VASP's mean charges of an element differed by 0.01 e in the median, and by about 0.3 e at most, in perchlorates, where our DFT code's match a calculation with all the electrons."}, "notes": ["A Bader charge is not an oxidation state: in a salt it's usually smaller, and in an alloy it also counts how the atoms share the space.", "Our own script averages the atoms' charges, and gives any maximum of the density on a bond between two like atoms of a non-metal or metalloid to those atoms.", "The remaining notes are on the crystal's structure and ground state.", "The gap in r²SCAN+U may be too narrow, but a U on Mo or W can also open a gap in a crystal that is really a metal.", "r²SCAN+U can choose the wrong magnetic order, or give one to a crystal that really has none.", "With a U, an order of the d orbitals can distort a crystal far more than it really does."], "caution": "The crystal's structure or ground state is in some doubt; see the notes after the results.", "structure": {"cell": {"a": 5.899, "b": 10.099, "c": 9.685}, "sites": [["Ba", "4a", 0.0025, 0, 0], ["Ba", "4b", 0, 0.6729, 0.25], ["Mo", "8c", 0.0001, 0.3361, 0.3862], ["O", "4a", 0.5036, 0, 0], ["O", "4b", 0, 0.182, 0.25], ["O", "8c", 0.2337, 0.4132, 0.2568], ["O", "8c", 0.247, 0.2509, 0.0056]], "relaxed_in": "r²SCAN+U (U = 2.7 eV on Mo)", "starting_structure": "a calculated one from the Open Quantum Materials Database"}, "values": {"mean_charges_e": {"Ba": 1.62, "Mo": 2.25, "O": -1.29}, "mean_basin_volumes_Å3": {"Ba": 22.6, "Mo": 10.2, "O": 13.1}}, "ground_state": {"method": "r²SCAN+U", "program": "our DFT code", "energy_above_hull_meV_per_atom": 73, "magnetic_order": "antiferromagnetic"}, "notes_on_the_results": {"notes": ["The remaining notes are on the crystal's structure and ground state.", "The crystal's relaxation began in space group P6_3/mmc with 20 atoms in the primitive cell, and didn't keep that symmetry.", "The crystal lies 73 meV per atom above another structure of this formula, one built by analogy with a form of SrMoO₃, in space group P4/mmm.", "Another structure of this formula, one from the Materials Project in space group P4/mmm, lies 54 meV per atom below the crystal.", "A U works against bonds between atoms of Mo or W, and favours moments in their place: in our tests with r²SCAN, it removed the pairs of MoO₂'s measured structure, and took the real La₂Mo₂O₇ from 9 to 67 meV per atom above the hull. This crystal has such bonds, so its energy above the hull is probably too high. Here such atoms have moments and lie near enough to bond, so those moments, the structure and any gap may be false."]}, "run_times": {"this_property": ["Our DFT code, r²SCAN+U single point with Bader charges (40 atoms, 72 k-points, spin-polarised): 2.5 min on 16 vCPUs (AMD EPYC)."]}}